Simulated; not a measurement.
{"formula": "InAl3P4", "space_group": "P-43m", "property": "spin–orbit splittings at the band edges", "method": {"name": "r²SCAN with spin–orbit coupling", "program": "dft", "known_error": "In our tests on 11 semiconductors with no atom heavier than tellurium, r²SCAN's split-off energies were typically 5% under the measured ones (in Carrier and Wei, arXiv:cond-mat/0403409), while its gaps are usually too narrow, and its spin splittings have had only one test against measurement (Sakano et al., arXiv:1205.3005)."}, "notes": ["The bands, and so the gap, were made self-consistent with spin–orbit coupling, with no atom moved.", "The remaining notes are on the crystal's structure and ground state.", "The gap in r²SCAN is typically 20 to 30% too narrow, by our tests."], "values": {"r²SCAN_gap_without_the_coupling_eV": 2.05, "r²SCAN_gap_with_the_coupling_eV": 2.02, "valence_top_at": "Γ", "conduction_bottom_at": "Γ", "valence_split_off_energy_eV": 0.09, "valence_spin_splitting_meV": 0, "conduction_spin_splitting_meV": 0, "conduction_spin_splitting_coefficient_α_eV_Å": "under 0.05"}, "structure": {"cell": {"a": 5.58}, "sites": [["In", "1a", 0, 0, 0], ["Al", "3c", 0, 0.5, 0.5], ["P", "4e", 0.261, 0.261, 0.261]], "relaxed_in": "r²SCAN", "starting_structure": "an ordered model of a disordered alloy, made by putting other elements into a structure from the Materials Project or the Crystallography Open Database and relaxing it with the learned potential PET-OMat"}, "ground_state": {"method": "r²SCAN", "program": "dft", "energy_above_hull_meV_per_atom": 12, "magnetic_order": "none"}, "notes_on_the_results": {"notes": ["Without the coupling, the valence edge at Γ is a threefold level. With it, the edge there is fourfold, counting spins, and a twofold level lies 90 meV lower, which is the split-off energy.", "Without the coupling, the conduction edge at Γ is a threefold level. With it, the second pair of levels there lies 14 meV higher than the first, and the third 14 meV higher. The closest fit to one threefold level has a split-off energy of 14 meV. That doesn't count as a value, since without the coupling another level lies only 126 meV beyond it, and may be among those pairs.", "Spins at the valence edge: the band's two branches lie within 1 meV of each other. At Γ the level is fourfold, or nearly, so no one linear coefficient describes it.", "Spins at the conduction edge: the band's two branches lie within 1 meV of each other. Near Γ they have no splitting that is linear in k, or one with a coefficient under 0.05 eV Å."]}, "run_times": {"this_property": ["r²SCAN+SOC single point with band energies (8 atoms, 54 k-points, with a search for the band edges over many further k-points): 11 s on 16 vCPUs (AMD EPYC)."]}}